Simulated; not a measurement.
{"formula": "BaCa7", "space_group": "Fm-3m", "property": "relaxed structure and formation energy", "method": {"name": "r²SCAN", "program": "dft", "known_error": "On alloys and other crystals with few anions or none in our tests, it missed measured formation enthalpies by 0.05 eV per atom and volumes by 1.5% on average. Its competing phases and elements may have used any of our builds. Put on one zero, their energies agreed within 0.13 meV per atom in nine of ten, but about one magnetic run in fifty ended in another state."}, "notes": ["A learned potential took the relaxation's first steps, and DFT finished it. No distortion of lower symmetry was looked for, except any that an order of spins or orbitals brings, so the crystal may be unstable against one.", "The hull is built from a list of measured and predicted phases of these elements, in the same method. Most of those were relaxed by a learned potential and then loosely by DFT, which in a few left the potential's cell as it was.", "The states at the Fermi level are averaged over about 0.1 eV.", "A label such as Ca1 counts that element's sites, in the structure's order.", "The formation energy is relative to bcc Ba and fcc Ca.", "Our list of phases has no other structure of this formula, so none was compared."], "caution": "Some of these results are doubtful; see the notes after them.", "structure": {"cell": {"a": 11.376}, "sites": [["Ba", "4a", 0, 0, 0], ["Ca", "4b", 0.5, 0.5, 0.5], ["Ca", "24d", 0, 0.25, 0.25]], "relaxed_in": "r²SCAN", "before_relaxation": {"source": "a calculated one from the Alexandria database", "space_group": "Fm-3m", "cell": {"a": 11.232}, "sites": [["Ba", "4a", 0, 0, 0], ["Ca", "4b", 0.5, 0.5, 0.5], ["Ca", "24d", 0, 0.25, 0.25]]}}, "values": {"formation_energy_eV_per_atom": 0.021, "energy_above_hull_meV_per_atom": 21, "cohesive_energy_eV_per_atom": 2.06, "band_gap_eV": 0.0, "states_at_fermi_level_per_eV_per_atom": 0.85, "unenhanced_sommerfeld_coefficient_mJ_per_K2_per_mol_of_atoms": 1.99, "density_g_per_cm3": 1.89, "volume_Å3_per_atom": 46.01, "magnetic_order": "antiferromagnetic", "kind_of_order_is_decided_in_this_method": true, "net_moment_μB_per_formula_unit": 0.0, "dimensions_of_bonding": 3, "is_polar": false, "nearest_neighbours_Å": {"Ba–Ca": 4.02, "Ca–Ca": 4.02}, "neighbours": {"Ba": "12 Ca at 4.02 Å [cuboctahedron]", "Ca1": "12 Ca at 4.02 Å [cuboctahedron]", "Ca2": "2 Ba at 4.02 Å and 10 Ca at 4.02 Å [cuboctahedron]"}, "lowest_mixture_of_other_formulas": [{"formula": "Ca", "share_of_atoms": 0.875}, {"formula": "Ba", "share_of_atoms": 0.125}], "energy_above_that_mixture_meV_per_atom": 21}, "notes_on_the_results": {"notes": ["The relaxed crystal is itself among the listed phases, one from Alexandria.", "DFT often gives a metal weak moments that the real one lacks, so this one's may not be real.", "In its magnetic order, a distortion strains the crystal by up to 1.1%, which is averaged out in the structure that is given."]}, "run_times": {"relaxation_and_ground_state": ["The learned potential PET-MAD, first guess at the structure, which DFT may not use (8 atoms): 13 s on 4 vCPUs (Intel Xeon).", "r²SCAN single point, 5 runs (8 atoms): from 6 s (5×5×5 k-mesh, light settings) to 16 s (108 k-points, spin-polarised, light settings) on 4 vCPUs (AMD EPYC), summing to 57 s.", "r²SCAN single point, 3 runs (16 atoms, spin-polarised, light settings): from 10 s (64 k-points) to 16 s (54 k-points) on 16 vCPUs (AMD EPYC), summing to 40 s.", "r²SCAN relaxation, 5 runs (spin-polarised): from 10 s (8 atoms, 6×6×6 k-mesh, 2 steps) to 62 s (16 atoms, 196 k-points, 2 steps) on 16 vCPUs (AMD EPYC), summing to 2.2 min.", "r²SCAN single point with band energies (16 atoms, 196 k-points, bands at 56 k-points, spin-polarised): 76 s on 16 vCPUs (AMD EPYC).", "Together these used 70 vCPU-minutes."]}}